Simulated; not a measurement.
{"formula": "Ac2BiN", "space_group": "P4/nmm", "property": "orbital make-up of the electronic states", "method": {"name": "r²SCAN+rVV10, with Löwdin's projections of the states", "program": "our DFT code", "known_error": "In our tests on 61 crystals, our DFT code and VASP agreed within 0.05 eV on a centre and 1 point on a share nine times in ten, but another choice of orbitals often changes a share by 10 to 60% of itself, and typically moves a centre by 0.1 eV, or by 0.3 for an early metal's d and 0.7 for a metal's p."}, "notes": ["Our DFT code projects the states on free atoms' orbitals, made orthogonal by Löwdin's method, and our own script averages over energy, so counts and shares are approximate.", "A shell's centre is the mean energy of the middle 80% of its filled states, over all its element's atoms, and its marks are the means around their 10% and 90% points. Its count includes its share of the bonds, so a formally empty shell has one too.", "What a shell has below the lowest energy that is counted, as in the 2s bands of N, O and F, is left out, so its count can be short.", "Energies are from the valence-band top, and states are counted down to −12 eV, or −17 for Bi 6s. A shell may have gaps between its marks, so its centre is a mean and needn't be a level. Weight in a distant band can pull a mark far out, and the centre too.", "The shares of the highest filled and the lowest empty state are means over any states that are degenerate with them. Those within 0.3 eV can differ, since a flatter band nearby can outweigh that state.", "The rest of the states lies in shells that aren't named, such as most elements' outer s, or in no orbital, as between the atoms. Most metals' empty p shells aren't projected on, so their neighbours' counts and shares take in part of that weight.", "The d shell of Ac is wide enough to take in part of the neighbours' states, so its weight in the filled states can be too high.", "The f shell of Ac is empty in the free atom, so its count is mixed in from other states, and its weight in the filled states depends much on the projection.", "These states are calculated without spin–orbit coupling, which would split Bi 6p, and could mix or swap the make-up of the band edges.", "The remaining notes are on the crystal's structure and ground state.", "Without spin–orbit coupling, the gap in r²SCAN+rVV10 of a compound of Pb, Bi or Po can be far wider than the real one, as it is in PbTe and Bi₂Te₃.", "With spin–orbit coupling a gap in r²SCAN+rVV10 is usually too narrow, so it needn't be nearer the real one than the gap without."], "values": {"filled_shells": {"Ac 6d": {"electrons_per_atom": 1.6, "centre_eV": -2.35, "lower_mark_eV": -7.9, "upper_mark_eV": -0.9}, "Ac 5f": {"electrons_per_atom": 0.4, "centre_eV": -2.37, "lower_mark_eV": -9.3, "upper_mark_eV": -0.6}, "Bi 6s": {"electrons_per_atom": 1.6, "centre_eV": -9.92, "lower_mark_eV": -10.2, "upper_mark_eV": -9.8}, "Bi 6p": {"electrons_per_atom": 3.6, "centre_eV": -1.4, "lower_mark_eV": -2.6, "upper_mark_eV": -0.6}, "N 2p": {"electrons_per_atom": 3.8, "centre_eV": -2.13, "lower_mark_eV": -3.2, "upper_mark_eV": -0.9}}, "shares_within_0.3_eV_of_the_valence_band_top_percent": {"Bi 6p": 47, "N 2p": 29, "Ac 5f": 13, "Ac 6d": 8, "the rest": 3}, "shares_within_0.3_eV_of_the_conduction_band_bottom_percent": {"Ac 6d": 91, "Bi 6p": 4, "Ac 5f": 2, "the rest": 3}, "shares_of_the_highest_filled_state_percent": {"Bi 6p": 59, "N 2p": 21, "Ac 5f": 16, "Ac 6d": 1, "the rest": 2}, "shares_of_the_lowest_empty_state_percent": {"Ac 6d": 96, "the rest": 4}}, "structure": {"origin_choice": 2, "cell": {"a": 4.979, "c": 9.873}, "sites": [["Ac", "2a", 0.75, 0.25, 0], ["Ac", "2c", 0.25, 0.25, 0.3299], ["Bi", "2c", 0.25, 0.25, 0.7006], ["N", "2c", 0.25, 0.25, 0.0888]], "relaxed_in": "r²SCAN+rVV10", "starting_structure": "a guess, made by putting other elements into another crystal's structure, and relaxing or resizing it with learned potentials"}, "ground_state": {"method": "r²SCAN+rVV10", "program": "our DFT code", "energy_above_hull_meV_per_atom": 0, "magnetic_order": "none"}, "run_times": {"this_property": ["Our DFT code, r²SCAN+rVV10 single point with density of states (8 atoms, 108 k-points, 726-point k-mesh for the density of states): 24 s on 16 vCPUs (Intel Xeon)."]}}